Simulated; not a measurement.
{"formula": "Mn2Fe3Sb(PO4)6", "space_group": "R3", "property": "effective masses", "method": {"name": "r²SCAN+U without spin–orbit coupling or phonons, as the bare bands' conductivity masses, averaged over each edge's carriers at 300 K", "program": "The DFT code and BoltzTraP2 26.3.1"}, "notes": ["A carrier's mass is the harmonic mean over directions.", "The distance to the next band is the least at one k-point, among the states within 0.1 eV of the edge.", "A density-of-states mass is that of one band with both spins which would hold as many carriers.", "The moments are held in their order, which a real crystal may have lost at 300 K. Another order, even of nearly the same energy, can halve or double a heavy mass.", "Values are capped at 50 mₑ. A heavier mass is only rough, and the interpolation's noise can make it far too light.", "These masses can depend strongly on the U, and with the same U two codes differed by a quarter in one of our tests. Real carriers in such a crystal may hop as small polarons, which are left out.", "Coordinates of k are in the reciprocal axes of the conventional cell.", "The remaining notes are on the crystal's structure and ground state.", "In our tests on oxides, the gap in r²SCAN with a U missed measured ones by 0.5 eV on average, and was about as often too wide as too narrow.", "r²SCAN+U can choose the wrong magnetic order, or give one to a crystal that really has none."], "caution": "Some of these results are doubtful; see the notes after them.", "values": {"electron_mass_mₑ": "over 50", "electron_masses_by_direction_mₑ": {"in the ab plane": "over 50", "along c": "over 50"}, "electron_density_of_states_mass_mₑ": 20, "effective_density_of_conduction_states_at_300_K_per_cm3": 2.2e+21, "conduction_bottom_at": "near k = (0.73, −0.36, 0.01)", "distance_to_the_next_conduction_band_of_its_spin_eV": 0.0, "distance_to_the_conduction_bottom_of_the_other_spin_eV": 0.1, "hole_mass_mₑ": 4.6, "hole_masses_by_direction_mₑ": {"in the ab plane": 8.4, "along c": 2.4}, "hole_density_of_states_mass_mₑ": 5.4, "effective_density_of_valence_states_at_300_K_per_cm3": 3.2e+20, "valence_top_at": "Γ", "distance_to_the_next_valence_band_of_its_spin_eV": 0.0, "distance_to_the_valence_top_of_the_other_spin_eV": 0.39}, "structure": {"cell": {"a": 8.589, "c": 21.082}, "sites": [["Mn", "3a", 0, 0, -0.0009], ["Mn", "3a", 0, 0, 0.4931], ["Fe", "3a", 0, 0, 0.1396], ["Fe", "3a", 0, 0, 0.3478], ["Fe", "3a", 0, 0, 0.6377], ["Sb", "3a", 0, 0, 0.8493], ["P", "9b", 0.0024, 0.7088, 0.2426], ["P", "9b", 0.0394, 0.3701, 0.4085], ["O", "9b", 0.0175, 0.8381, 0.9135], ["O", "9b", 0.0183, 0.1833, 0.4157], ["O", "9b", 0.1393, 0.4687, 0.471], ["O", "9b", 0.1391, 0.672, 0.8492], ["O", "9b", 0.1392, 0.6745, 0.9696], ["O", "9b", 0.1442, 0.4702, 0.3507], ["O", "9b", 0.1647, 0.6811, 0.2379], ["O", "9b", 0.1689, 0.4788, 0.7387]], "relaxed_in": "r²SCAN+U (U = 1.7 eV on Mn and 2.5 eV on Fe)", "starting_structure": "a calculated one from the Materials Project"}, "ground_state": {"method": "r²SCAN+U", "program": "dft", "energy_above_hull_meV_per_atom": 9, "magnetic_order": "ferrimagnetic"}, "notes_on_the_results": {"notes": ["Electrons, whose edge lies at a point near k = (0.73, −0.36, 0.01): 86 mₑ in the ab plane and 270 along c, with a harmonic mean of 110. Their density-of-states mass, that of one band with both spins which would hold as many carriers as all their valleys do, is 19.6 mₑ. At the edge's own wavevector, the next band of its spin lies 0.04 eV higher. Among the states within 0.1 eV of the edge, that vertical distance falls to zero. The other spin's edge lies about 0.10 eV higher.", "Two bands of one spin meet at the valence top, to within 5 meV.", "HSE06 puts the conduction bottom at Γ, so the electrons' masses may differ from these."], "on_the_method": {"known_error": "We have no test on magnets or on bands as narrow as its electrons' and holes', whose masses depend strongly on the functional and the U, and whose real carriers often hop as small polarons."}}, "run_times": {"this_property": ["r²SCAN+U single point with band energies, 6 runs (36 atoms, 98 k-points, spin-polarised): from 34 s (bands at 1 k-point) to 4.8 min (bands at 320 k-points) on 16 vCPUs (AMD EPYC), summing to 16 min.", "BoltzTraP2, band interpolation and Boltzmann transport (36 atoms, 15 bands, 360 irreducible k-points): 8 s on 4 vCPUs (AMD EPYC).", "Together these used 4.2 vCPU-hours."]}}